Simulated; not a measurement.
{"formula": "Ba2Cu3O5", "space_group": "Cmmm", "property": "infrared spectrum", "method": {"name": "r²SCAN, from the harmonic vibrations at Γ and the Born charges, with those charges from Berry phases, and with the electronic permittivity in HSE06", "program": "dft", "known_error": "In our tests of r²SCAN on 200 measured infrared and Raman lines of 41 crystals, half of the frequencies were within 1.6% and nine in ten within 7%, soft ones worst, but no intensity was compared with a measurement; none of those tests was on a magnet."}, "notes": ["In our tests HSE06's electronic permittivity was 5% below the measured one in MnO, and 7 to 25% below PBEsol+U's in four oxides.", "By symmetry, the optical modes are 4Ag + 4B1g + 4B3g, seen in Raman spectra alone; and 5B1u + 5B2u + 5B3u, seen in infrared spectra alone.", "Only a few kinds of bond are examined in naming a mode's motion, so it may also stretch others.", "The magnetic order has less symmetry than the atoms, and the modes are averaged over its domains, so any splitting that it causes is left out.", "The lines are at their harmonic, transverse frequencies. Stability away from Γ wasn't calculated. Intensities are areas, averaged over directions and for a mole of the formula as it's written. A relative one has the largest as 100, and is null where symmetry forbids the line. Brackets give the direction of the field that is absorbed. Only the main shares of the kinetic energy are given.", "The remaining notes are on the crystal's structure and ground state.", "r²SCAN can choose the wrong magnetic order, or give one to a crystal that really has none."], "caution": "Some of these results are doubtful; see the notes after them.", "values": {"infrared_active_lines": 15, "strongest_line_cm-1": 440, "its_intensity_km_per_mol": 1301, "total_intensity_km_per_mol": 5995, "highest_polar_longitudinal_frequency_cm-1": 667, "lines": [{"frequency_cm-1": 54, "symmetry": "B3g", "relative_intensity": null, "raman_active": true, "kinetic_energy": "Ba 68%, Cu 16%, O 16%"}, {"frequency_cm-1": 84, "symmetry": "B1g", "relative_intensity": null, "raman_active": true, "kinetic_energy": "Ba 96%"}, {"frequency_cm-1": 115, "symmetry": "B1u (∥ c)", "relative_intensity": 3, "raman_active": false, "kinetic_energy": "Cu 61%, O 20%, Ba 19%"}, {"frequency_cm-1": 122, "symmetry": "B3u (∥ a)", "relative_intensity": 4, "raman_active": false, "kinetic_energy": "Cu 52%, Ba 35%"}, {"frequency_cm-1": 128, "symmetry": "Ag", "relative_intensity": null, "raman_active": true, "kinetic_energy": "Ba 99%"}, {"frequency_cm-1": 133, "symmetry": "B1u (∥ c)", "relative_intensity": 14, "raman_active": false, "kinetic_energy": "Cu 58%, Ba 26%, O 16%"}, {"frequency_cm-1": 135, "symmetry": "B3g", "relative_intensity": null, "raman_active": true, "kinetic_energy": "Cu 59%, Ba 29%"}, {"frequency_cm-1": 139, "symmetry": "B2u (∥ b)", "relative_intensity": 10, "raman_active": false, "kinetic_energy": "Ba 49%, Cu 38%"}, {"frequency_cm-1": 158, "symmetry": "B3u (∥ a)", "relative_intensity": 4, "raman_active": false, "kinetic_energy": "Cu 71%, O 15%"}, {"frequency_cm-1": 164, "symmetry": "B1u (∥ c)", "relative_intensity": 6, "raman_active": false, "kinetic_energy": "O 95%"}, {"frequency_cm-1": 187, "symmetry": "B3g", "relative_intensity": null, "raman_active": true, "kinetic_energy": "O 86%"}, {"frequency_cm-1": 210, "symmetry": "B1g", "relative_intensity": null, "raman_active": true, "kinetic_energy": "Cu 89%"}, {"frequency_cm-1": 211, "symmetry": "B3g", "relative_intensity": null, "raman_active": true, "kinetic_energy": "O 87%"}, {"frequency_cm-1": 228, "symmetry": "B2u (∥ b)", "relative_intensity": 0, "raman_active": false, "kinetic_energy": "Cu 84%, O 16%"}, {"frequency_cm-1": 257, "symmetry": "B1u (∥ c)", "relative_intensity": 28, "raman_active": false, "kinetic_energy": "O 76%, Cu 23%"}, {"frequency_cm-1": 265, "symmetry": "Ag", "relative_intensity": null, "raman_active": true, "kinetic_energy": "Cu 85%"}, {"frequency_cm-1": 277, "symmetry": "B1u (∥ c)", "relative_intensity": 16, "raman_active": false, "kinetic_energy": "O 78%, Cu 22%"}, {"frequency_cm-1": 282, "symmetry": "B1g", "relative_intensity": null, "raman_active": true, "kinetic_energy": "O 95%"}, {"frequency_cm-1": 285, "symmetry": "B3u (∥ a)", "relative_intensity": 61, "raman_active": false, "kinetic_energy": "O 86%"}, {"frequency_cm-1": 349, "symmetry": "B2u (∥ b)", "relative_intensity": 32, "raman_active": false, "kinetic_energy": "O 87%"}, {"frequency_cm-1": 418, "symmetry": "B3u (∥ a)", "relative_intensity": 43, "raman_active": false, "kinetic_energy": "O 82%, Cu 18%", "motion": "stretches Cu–O"}, {"frequency_cm-1": 440, "symmetry": "B3u (∥ a)", "relative_intensity": 100, "raman_active": false, "kinetic_energy": "O 89%", "motion": "stretches Cu–O"}, {"frequency_cm-1": 510, "symmetry": "B1g", "relative_intensity": null, "raman_active": true, "kinetic_energy": "O 94%", "motion": "stretches Cu–O"}, {"frequency_cm-1": 513, "symmetry": "Ag", "relative_intensity": null, "raman_active": true, "kinetic_energy": "O 99%", "motion": "stretches Cu–O"}, {"frequency_cm-1": 536, "symmetry": "B2u (∥ b)", "relative_intensity": 85, "raman_active": false, "kinetic_energy": "O 88%", "motion": "stretches Cu–O"}, {"frequency_cm-1": 571, "symmetry": "B2u (∥ b)", "relative_intensity": 56, "raman_active": false, "kinetic_energy": "O 81%, Cu 19%", "motion": "stretches Cu–O"}, {"frequency_cm-1": 572, "symmetry": "Ag", "relative_intensity": null, "raman_active": true, "kinetic_energy": "O 85%", "motion": "stretches Cu–O"}]}, "structure": {"cell": {"a": 3.975, "b": 19.5, "c": 3.856}, "sites": [["Ba", "4i", 0, 0.1032, 0], ["Cu", "2c", 0.5, 0, 0.5], ["Cu", "4j", 0, 0.3017, 0.5], ["O", "2d", 0, 0, 0.5], ["O", "4j", 0, 0.2054, 0.5], ["O", "4j", 0, 0.3999, 0.5]], "relaxed_in": "r²SCAN", "starting_structure": "a calculated one from the Alexandria database"}, "ground_state": {"method": "r²SCAN", "program": "dft", "energy_above_hull_meV_per_atom": 29, "magnetic_order": "antiferromagnetic"}, "notes_on_the_results": {"notes": ["The second strongest line, at 536 cm⁻¹, is 85% as strong as the strongest, so a small error could make them change places.", "The Born charges, as means over directions and each element's atoms, are 2.76 for Ba, 1.85 for Cu and −2.21 for O. A line's dipole needn't follow from the mean Born charges, since their principal values run from 2.39 to 3.49 for Ba, from −0.03 to 3.00 for Cu and from −3.57 to −1.06 for O.", "The remaining notes are on the crystal's structure and ground state.", "Learned potentials relaxed some other structures of this formula and put them higher, and DFT didn't calculate them, so one may still be lower.", "Without a U, the gap in r²SCAN of a compound with moments on an open d shell can be several times too narrow."]}, "run_times": {"this_property": ["r²SCAN finite-difference Γ-point phonons with their ground state (20 atoms, 96 k-points, spin-polarised): 38 min on 16 vCPUs (AMD EPYC).", "r²SCAN single point with Berry-phase polarisation, 21 runs (20 atoms, 196 k-points, spin-polarised): 2.4 to 7.2 min each on 16 vCPUs (AMD EPYC), summing to 1.8 h.", "HSE06 single point (20 atoms, 30 k-points, spin-polarised): 43 s on 16 vCPUs (AMD EPYC).", "HSE06 DFPT permittivity and Born charges with their ground state (20 atoms, 30 k-points, spin-polarised): 37 min on 32 vCPUs (AMD EPYC).", "Together these used 59 vCPU-hours."]}}